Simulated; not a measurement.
{"formula": "SrZrN2", "space_group": "R-3m", "property": "large polarons", "method": {"name": "r²SCAN, by Fröhlich's model and Feynman's solution of it, from the band masses, the Born charges and the vibrations at Γ", "program": "dft", "known_error": "In our tests on six simple semiconductors and halides, the electrons' coupling lay within 20% of the value that follows from measurements in five (listed by Devreese, arXiv:cond-mat/0004497) and was half of it in CuCl (whose measured phonon we took from memory), and holes, edges of d or f bands and compounds of Pb, Bi or Po weren't tested."}, "notes": ["Masses are in electron masses, at the polar phonons' energy from each band edge, and α is the Fröhlich coupling. The model leaves out short-range forces, which can trap a carrier whatever its α.", "Here k is in the reciprocal vectors of the cell that is given."], "caution": "Some of these results are doubtful; see the notes after them.", "values": {"electron_frohlich_coupling": 0.875, "electron_polaron_binding_meV": 57, "electron_polaron_mass_m_e": 0.34, "hole_frohlich_coupling": 1.13, "hole_polaron_binding_meV": 73, "hole_polaron_mass_m_e": 0.67, "mean_longitudinal_polar_phonon_meV": 64}, "structure": {"cell": {"a": 3.373, "c": 17.751}, "sites": [["Sr", "3a", 0, 0, 0], ["Zr", "3b", 0, 0, 0.5], ["N", "6c", 0, 0, 0.2335]], "relaxed_in": "r²SCAN", "starting_structure": "a calculated one from the Materials Project"}, "ground_state": {"method": "r²SCAN", "program": "dft", "energy_above_hull_meV_per_atom": 0, "magnetic_order": "none"}, "notes_on_the_results": {"notes": ["ε∞ is 9.07 and ε₀ is 178, and 1/ε∞ − 1/ε₀, as a mean over directions, is 0.104. The longitudinal polar modes that screen most lie at about 70 meV.", "Electrons, at the zone-boundary point k = (0, 0.5, 1): the conductivity mass is 0.29, and α uses ⟨√m⟩² = 0.33. Summed over the polar modes, α is 0.87, and with a mean phonon of 64 meV the length √(ħ/2mω) is 13.4 Å. The polaron is bound by 57.0 meV, and its mass is 0.34. With the band's anisotropy, the coupling is taken to add to the polaron's mass as α = 1.02 would in a round band. By direction and band, the masses run from about 0.20 to 1.2 or more, so one mass stands for them only roughly.", "Holes, at Γ: the conductivity mass is 0.54, and α uses ⟨√m⟩² = 0.54, over 2 bands. Summed over the polar modes, α is 1.13, and with a mean phonon of 64 meV the length √(ħ/2mω) is 10.5 Å. The polaron is bound by 73.2 meV, and its mass is 0.67. By direction and band, the masses run from about 0.24 to 1.2 or more, so one mass stands for them only roughly.", "With so narrow a calculated gap, ε∞ and a light band's mass can be far off, and the polarons' values with them.", "The remaining notes are on the crystal's structure and ground state.", "At its size, the gap in r²SCAN is typically 20 to 40% too narrow, by our tests, and can be under half the real one."]}, "run_times": {"this_property": ["r²SCAN DFPT Γ-point phonons, permittivity and Born charges with their ground state (4 atoms, 400 k-points, 1,350-point k-mesh for the density and further k-points of its own for the field's response): 42 s on 4 vCPUs (AMD EPYC).", "r²SCAN DFPT Γ-point phonons with their ground state (4 atoms, 1,728 k-points): 13 s on 16 vCPUs (AMD EPYC).", "r²SCAN single point with band energies, 2 runs (4 atoms, 400 k-points): 5 s (bands at 56 k-points) and 7 s (bands at 98 k-points) on 4 vCPUs (AMD EPYC).", "Together these used 7.1 vCPU-minutes."]}}